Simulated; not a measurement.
{"formula": "HfPt5Au2", "space_group": "I4/mmm", "property": "Mössbauer parameters", "of": {"nucleus": "197Au"}, "method": {"name": "r²SCAN", "program": "dft", "known_error": "Those of linear gold(I) were 11 to 38% too small, and those of square-planar gold(III) up to 1.9 mm/s off, most of all where the measured one is near zero."}, "notes": ["Spin–orbit coupling is left out, which can move the gradients at and beside Hf, Pt and Au. In our tests it moved some heavy elements' by next to nothing, and Bi's in Bi₂Se₃ by over half."], "structure": {"cell": {"a": 4.056, "c": 15.85}, "sites": [["Hf", "2a", 0, 0, 0], ["Pt", "2b", 0, 0, 0.5], ["Pt", "8g", 0, 0.5, 0.1209], ["Au", "4e", 0, 0, 0.2534]], "relaxed_in": "r²SCAN", "starting_structure": "a calculated one from the Alexandria database"}, "values": {"sites": {"Au": {"isomer_shift_mm_per_s": null, "quadrupole_splitting_mm_per_s": 0.25, "Vzz_1e21_V_per_m2": 2.37, "asymmetry": 0, "Vzz_axis": "along c"}}}, "ground_state": {"method": "r²SCAN", "program": "dft", "energy_above_hull_meV_per_atom": 37, "magnetic_order": "none"}, "notes_on_the_results": {"notes": ["The parameters are for atoms at rest. Velocities are for the γ ray of 77.3 keV. The splitting has the sign of eQVzz, for the ground level's tabulated quadrupole moment Q of +547 mb (Stone, IAEA, INDC(NDS)-0833, 2021).", "At Au the isomer shift comes out as −0.11 mm/s.", "By Löwdin's projections in the DFT code, Au's d orbitals hold 9.72 electrons, and dxy + dx²−y² − (dxz + dyz)/2 − dz² is +0.03, with z along the axis of Vzz. These counts move charge from anions to cations, so they compare only between sites with like neighbours, and to about 0.03 electron. A positive imbalance makes Vzz more positive, but uneven p orbitals, which aren't counted, often outweigh it.", "The isomer shift is against a source in Pt, from the density at the nucleus by a straight line that is fitted to the measured shifts of 12 sites. It misses those by nearly a fifth of their range, so the shift isn't given as a value."]}, "run_times": {"this_property": ["r²SCAN single point with electric field gradients (8 atoms, 3,087 k-points): 2.3 min on 4 vCPUs (Intel Xeon).", "r²SCAN single point with electric field gradients on a coarser k-mesh as a check (8 atoms, 1,600 k-points): 2.1 min on 4 vCPUs (Intel Xeon).", "r²SCAN single point (8 atoms, 800 k-points): 32 s on 4 vCPUs (AMD EPYC).", "Together these used 20 vCPU-minutes."]}}